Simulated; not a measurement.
{"formula": "SrCuSi4O10", "space_group": "P4/ncc", "property": "a calculation that gave no result", "of": {"calculation": "magnetocrystalline anisotropy", "settings": {"functional": "r2SCAN", "self-consistent": true}}, "method": {"name": "magnetocrystalline anisotropy, for the crystal as relaxed in r²SCAN+U (U = 3 eV on Cu)", "program": "dft"}, "notes": ["The remaining notes are on the crystal's structure and ground state.", "In our tests on ten oxides and oxychlorides of divalent Cu, the gap in r²SCAN with a U missed measured ones by 0.4 eV on average, and was from 1.0 too narrow to 0.4 too wide.", "r²SCAN+U can choose the wrong magnetic order, or give one to a crystal that really has none."], "caution": "The crystal's structure or ground state is in some doubt; see the notes after the results.", "structure": {"origin_choice": 2, "cell": {"a": 7.386, "c": 15.656}, "sites": [["Sr", "4b", 0.75, 0.25, 0], ["Cu", "4c", 0.25, 0.25, 0.0885], ["Si", "16g", 0.0081, 0.0693, 0.3496], ["O", "8f", 0.5342, 0.4658, 0.25], ["O", "16g", -0.001, 0.2131, 0.8695], ["O", "16g", 0.0156, 0.1353, 0.0863]], "relaxed_in": "r²SCAN+U (U = 3 eV on Cu)", "starting_structure": "a measured one from the Crystallography Open Database"}, "ground_state": {"method": "r²SCAN+U", "program": "dft", "energy_above_hull_meV_per_atom": 0, "magnetic_order": "ferromagnetic", "kind_of_order_is_decided_in_this_method": false}, "notes_on_the_results": {"notes": ["The anisotropy is not settled, since letting the spins cant changes it by more than their canting explains, as where the runs fill the orbitals in different ways. The finest k-mesh has 18 points, with a smearing of 0.05 eV.", "The remaining notes are on the crystal's structure and ground state.", "The magnetic order is undecided, since the lowest states are too close to rank with confidence."]}, "run_times": {"this_calculation": ["r²SCAN single point with force-theorem magnetic anisotropy, stopped by an error (64 atoms, 18 k-points, spin-polarised): 2.6 min on 16 vCPUs (AMD EPYC).", "r²SCAN single point (64 atoms, 18 k-points, spin-polarised): 52 s on 16 vCPUs (AMD EPYC).", "pymatgen, Ewald sums of magnetic dipoles: 1 s on 4 vCPUs (Intel Xeon).", "r²SCAN+SOC single point, 4 runs (64 atoms, 18 k-points): 6.3 to 14 min each on 16 vCPUs (AMD EPYC), summing to 42 min.", "Together these used 12 vCPU-hours."]}}